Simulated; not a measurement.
{"formula": "Sr3Ru2O7", "space_group": "Ccce", "property": "orbital make-up of the electronic states", "method": {"name": "r²SCAN, with Löwdin's projections of the states", "program": "our DFT code", "known_error": "In our tests on 61 crystals, our DFT code and VASP agreed within 0.05 eV on a centre and 1 point on a share nine times in ten, but another choice of orbitals often changes a share by 10 to 60% of itself, and typically moves a centre by 0.1 eV, or by 0.3 for an early metal's d and 0.7 for a metal's p."}, "notes": ["Our DFT code projects the states on free atoms' orbitals, made orthogonal by Löwdin's method, and our own script averages over energy, so counts and shares are approximate.", "A shell's centre is the mean energy of the middle 80% of its filled states, over all its element's atoms, and its marks are the means around their 10% and 90% points. Its count includes its share of the bonds, so a formally empty shell has one too.", "What a shell has below the lowest energy that is counted, as in the 2s bands of N, O and F, is left out, so its count can be short.", "Energies are from the Fermi level, and states are counted down to −12 eV. A shell may have gaps between its marks, so its centre is a mean and needn't be a level. Weight in a distant band can pull a mark far out, and the centre too.", "Densities of states are of both spins, and are converged to about 5%, except beside narrow peaks and in dips. Those at the Fermi level are averaged over about 0.1 eV, so beside a steep edge they take in its tail.", "The rest of the states lies in shells that aren't named, such as most elements' outer s, or in no orbital, as between the atoms. Most metals' empty p shells aren't projected on, so their neighbours' counts and shares take in part of that weight.", "The empty d shell of Sr is projected on for the shares, and not for the counts.", "The d shell of Sr is wide enough to take in part of the neighbours' states, so its weight at the Fermi level can be too high.", "The remaining notes are on the crystal's structure and ground state.", "Without a U, r²SCAN can turn an insulating oxide or halide with moments into a metal.", "r²SCAN can give a metal moments that are too large, or that the real one lacks, and can choose the wrong order."], "caution": "The crystal's structure or ground state is in some doubt; see the notes after the results.", "structure": {"origin_choice": 2, "cell": {"a": 5.531, "b": 20.583, "c": 5.531}, "sites": [["Sr", "4a", 0, 0.25, 0.25], ["Sr", "8f", 0, 0.0644, 0.25], ["Ru", "8f", 0, 0.6531, 0.25], ["O", "4b", 0, 0.25, 0.75], ["O", "8f", 0, 0.5555, 0.25], ["O", "16i", 0.2142, 0.154, 0.036]], "relaxed_in": "r²SCAN", "starting_structure": "a calculated one from the Materials Project"}, "values": {"filled_shells": {"Ru 4d": {"electrons_per_atom": 5.9, "centre_eV": -4.25, "lower_mark_eV": -7.4, "upper_mark_eV": -0.8}, "O 2p": {"electrons_per_atom": 5.1, "centre_eV": -4.36, "lower_mark_eV": -7.0, "upper_mark_eV": -2.2}}, "states_at_the_fermi_level_per_eV_per_atom": 0.24, "mean_states_per_eV_per_atom_in_ranges_from_the_fermi_level": {"−1.5 to 0 eV": 0.34, "−0.3 to 0 eV": 0.14, "0 to 0.3 eV": 0.38, "0 to 1.5 eV": 0.29}, "shares_at_the_fermi_level_percent": {"Ru 4d": 64, "O 2p": 31, "Sr 4d": 3, "the rest": 2}, "states_at_the_fermi_level_per_eV_per_atom_of_its_element": {"Sr 4d": 0.03, "Ru 4d": 0.93, "O 2p": 0.13}}, "ground_state": {"method": "r²SCAN", "program": "our DFT code", "energy_above_hull_meV_per_atom": 0, "magnetic_order": "ferromagnetic", "kind_of_order_is_decided_in_this_method": false}, "notes_on_the_results": {"notes": ["Within 1.5 eV of the Fermi level the density of states, per eV and atom and averaged over about 0.1 eV, is highest (0.62) at −0.95 eV. It stays above half of that from −1.43 to −0.73 eV. Within 1.5 eV of the Fermi level it is lowest (0.097) at +1.20 eV.", "The remaining notes are on the crystal's structure and ground state.", "The magnetic order is undecided, since the lowest states are too close to rank with confidence.", "The ground state leaves out spin–orbit coupling, which is strong on Ru, and can change or remove the moments, and with them the order and any gap."]}, "run_times": {"this_property": ["Our DFT code, r²SCAN single point with density of states, 2 runs (24 atoms, 7×7×7 k-mesh, 12×12×12 k-mesh for the density of states, spin-polarised): 3.2 to 3.5 min each on 16 vCPUs (AMD EPYC).", "Of these, the runs added for the analysis of the shells used 55 vCPU-minutes.", "Of these, the runs added for the analysis of the Fermi level used 52 vCPU-minutes."]}}